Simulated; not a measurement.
{"material": "Rh(001) on HfO₂(−111) (baddeleyite structure)", "family": "metal films on oxides and halides", "design": {"metal": "Rh(001)", "substrate": "HfO2(-111)"}, "interface": "Rh(001) on HfO₂(−111) (baddeleyite structure)", "metal_structure": "fcc", "model": "A clean film on a clean face, at 0 K. It is strained to a common cell with at least six of its atoms to a layer, and never to a smaller one or a multiple of that, even where the two lattices match, so it usually meets the face at many different sites. The work of adhesion is the work to part them, or twice the metal's surface energy if that is less. The contact angle follows from it by the Young–Dupré equation.", "method": "r²SCAN+rVV10 with PAW at 450 eV, in the DFT code. The learned potential PET-MAD searched for the face's reconstruction and the film's placing, and DFT relaxed the lowest that it found, with the ceramic's lower half held and the film's outer layers rigid. There is no dipole correction. Each material's crystal and surface energy, and an insulator's band edges, were calculated once beforehand, and aren't among this design's timed runs.", "check_against_measurements": {"summary": "The work of adhesion was compared with published wetting, mostly read at second hand (Harding 1970, Ogino 1973, Li 1992, Gladkikh 2015, and others). Nearly all is of liquid drops, whose works were divided by 0.78, the median ratio of the liquids' measured tensions to the calculated surface energies. On 46 pairs, changes were 0.73 J/m² off, against 0.84 for predicting none, but changes of substrate alone were no better than predicting none, and Fe, Co and Ni on silica came out about 1 J/m² too low. So the least change is supported only for a change of metal. A single contact angle, fitted to all pairs, does better, at 0.60. Pairs that reacted in the laboratory were left out, though some are allowed here, such as Ti on MgO. The angle was not scored, and the height and the barrier are unchecked. Three pairs that were found later, on Y₂O₃ and BaTiO₃, were missed by 0.4 to 0.6 J/m², and leave those figures nearly as they are. Only 16 of the listed crystals were compared, so the rest are unchecked, as are films of Sb, Bi and compounds.", "properties": {"work of adhesion": {"bar": "missed, with an error in a change of 0.73 J/m² where at most 0.45 was allowed, and 73% of signs right where 80% were needed", "least_change_taken_as_resolved": "0.8 J/m²"}}, "failed": {"a work of adhesion's change between two substrates": "an error in a change of 0.68 J/m², against a bar of 0.45 and 0.60 for predicting no change"}}, "work_of_adhesion_J_per_m2": 1.63, "work_to_part_J_per_m2": 1.63, "work_to_part_before_sides_relax_J_per_m2": 2.17, "work_to_part_by_PET_MAD_J_per_m2": 0.99, "contact_angle_degrees": 118, "metal_surface_energy_J_per_m2": 3.08, "ceramic_surface_energy_mean_of_both_faces_J_per_m2": 1.49, "first_layer_above_highest_ceramic_atom_angstrom": 1.55, "first_layer_to_nearest_ceramic_atom": {"Rh–O": {"least_angstrom": 2.08, "mean_angstrom": 2.53}, "Rh–Hf": {"least_angstrom": 2.73, "mean_angstrom": 3.11}}, "area_angstrom2": 87.3, "film_principal_strains": [0.0659, -0.0487], "angle_as_laid_between_film_shortest_in_plane_bond_and_face_shortest_repeat_degrees": 12.1, "k_mesh": [4, 2, 1], "electron_barrier_with_HSE06_edges_eV": 2.51, "ceramic_HSE06_gap_on_its_mesh_eV": 5.71, "barrier_range_over_the_middle_atoms_eV": 0.85, "barrier_definition": "The bulk's HSE06 conduction edge, lined up on the electrostatic potential at the slab's middle atoms, less the slab's r²SCAN+rVV10 Fermi level. The range is the span of those atoms' line-ups. That span is between single sites of a thin, relaxed slab, and isn't the mean's error. In 101 test designs the innermost atoms alone moved the mean by at most about 0.25 eV.", "bulk_HSE06_and_r2SCAN_edges_seconds_on_16_CPUs": 60, "structure_relaxed_by_PET_MAD": {"cell_angstrom": [[-3.48, 6.513, 0.0], [-9.924, -6.513, 0.0], [0.0, 0.0, 27.029]], "elements": ["O", "O", "O", "O", "O", "O", "Hf", "Hf", "O", "O", "Hf", "Hf", "Hf", "Hf", "O", "O", "Hf", "Hf", "O", "O", "O", "O", "O", "O", "O", "O", "O", "O", "O", "O", "Hf", "Hf", "O", "O", "Hf", "Hf", "Hf", "Hf", "O", "O", "Hf", "Hf", "O", "O", "O", "O", "O", "O", "O", "O", "O", "O", "O", "O", "Hf", "Hf", "O", "O", "Hf", "Hf", "Hf", "Hf", "O", "O", "Hf", "Hf", "O", "O", "O", "O", "O", "O", "Rh", "Rh", "Rh", "Rh", "Rh", "Rh", "Rh", "Rh", "Rh", "Rh", "Rh", "Rh", "Rh", "Rh", "Rh", "Rh", "Rh", "Rh", "Rh", "Rh", "Rh", "Rh", "Rh", "Rh", "Rh", "Rh", "Rh", "Rh", "Rh", "Rh", "Rh", "Rh", "Rh", "Rh", "Rh", "Rh", "Rh", "Rh", "Rh", "Rh", "Rh", "Rh", "Rh", "Rh", "Rh", "Rh", "Rh", "Rh"], "positions_angstrom": [[-4.999, 1.59, 5.5], [-8.221, -4.924, 5.5], [-2.051, 2.442, 5.941], [-8.753, 2.442, 5.941], [-3.516, 5.781, 6.031], [-6.738, -0.733, 6.031], [-9.978, -5.011, 6.378], [-6.756, 1.502, 6.378], [-9.831, -2.896, 6.38], [-6.609, 3.618, 6.38], [-11.821, -2.125, 6.647], [-5.119, -2.125, 6.647], [-8.52, -1.416, 6.925], [-5.298, 5.097, 6.925], [-10.458, -0.54, 6.684], [-3.756, -0.54, 6.684], [-3.646, 1.513, 6.936], [-10.348, 1.513, 6.936], [-3.848, 3.661, 7.434], [-7.07, -2.853, 7.434], [-1.65, 0.548, 7.64], [-8.352, 0.548, 7.64], [-5.585, 1.445, 7.983], [-8.807, -5.068, 7.983], [-11.586, -2.422, 8.615], [-4.884, -2.422, 8.615], [-8.805, -1.725, 8.985], [-5.583, 4.788, 8.985], [-3.37, 1.727, 9.221], [-10.072, 1.727, 9.221], [-3.614, 3.913, 9.527], [-6.836, -2.6, 9.527], [-3.41, 5.942, 9.63], [-6.632, -0.571, 9.63], [-1.874, 0.314, 9.787], [-8.576, 0.314, 9.787], [-5.344, 0.984, 9.957], [-8.566, -5.53, 9.957], [-10.495, -4.634, 10.104], [-7.294, 1.873, 10.12], [-10.312, -2.62, 10.241], [-7.091, 3.892, 10.227], [-10.535, -0.432, 10.554], [-3.831, -0.434, 10.529], [-5.111, 3.007, 10.775], [-8.331, -3.491, 10.822], [-2.308, 3.742, 11.134], [-5.55, -2.736, 11.135], [-8.355, -0.164, 11.815], [-1.665, -0.057, 11.802], [-5.553, 0.746, 12.114], [-8.794, -5.784, 12.14], [-10.065, -2.369, 12.387], [-6.817, 4.162, 12.334], [-10.306, -0.171, 12.684], [-3.621, -0.182, 12.662], [-3.454, 1.842, 12.99], [-10.141, 1.845, 12.893], [-5.394, 2.724, 12.924], [-8.616, -3.805, 12.963], [-2.119, 3.409, 13.137], [-5.278, -3.129, 13.12], [-4.075, 4.269, 13.201], [-7.31, -2.299, 13.508], [-7.048, -0.181, 13.394], [-0.395, -0.201, 13.369], [-10.522, -4.56, 13.636], [-7.298, 1.955, 13.502], [-11.849, -1.1, 13.8], [-5.147, -1.127, 13.678], [-9.015, -0.297, 14.327], [-2.344, -0.337, 14.302], [-14.514, -0.598, 15.974], [-16.303, 2.622, 15.954], [-17.069, -0.054, 15.958], [-17.868, -2.787, 15.958], [-18.822, 3.118, 15.934], [-19.582, 0.461, 15.955], [-20.474, -2.631, 15.654], [-21.24, -5.127, 15.867], [-22.134, 1.05, 15.936], [-22.851, -1.661, 15.878], [-13.7, 2.295, 15.697], [-15.496, 5.253, 15.863], [-12.897, 0.444, 17.726], [-14.609, 3.707, 17.723], [-15.403, 1.03, 17.784], [-16.202, -1.741, 17.799], [-17.137, 4.273, 17.75], [-17.932, 1.551, 17.795], [-18.7, -1.148, 17.745], [-19.528, -3.845, 17.729], [-20.492, 2.06, 17.734], [-21.224, -0.678, 17.74], [-22.052, -3.385, 17.699], [-23.762, -0.089, 17.794], [-14.54, -0.634, 19.635], [-16.28, 2.623, 19.635], [-17.064, -0.091, 19.635], [-17.848, -2.805, 19.635], [-18.804, 3.166, 19.635], [-19.588, 0.452, 19.635], [-20.372, -2.262, 19.635], [-21.156, -4.976, 19.635], [-22.112, 0.994, 19.635], [-22.896, -1.719, 19.635], [-13.756, 2.08, 19.635], [-15.496, 5.337, 19.635], [-12.886, 0.452, 21.529], [-14.626, 3.708, 21.529], [-15.41, 0.994, 21.529], [-16.194, -1.72, 21.529], [-17.15, 4.251, 21.529], [-17.934, 1.537, 21.529], [-18.718, -1.177, 21.529], [-19.502, -3.89, 21.529], [-20.458, 2.08, 21.529], [-21.242, -0.634, 21.529], [-22.026, -3.348, 21.529], [-23.766, -0.091, 21.529]]}, "structure_relaxed_by_DFT": {"cell_angstrom": [[-3.48, 6.513, 0.0], [-9.924, -6.513, 0.0], [0.0, 0.0, 27.029]], "elements": ["O", "O", "O", "O", "O", "O", "Hf", "Hf", "O", "O", "Hf", "Hf", "Hf", "Hf", "O", "O", "Hf", "Hf", "O", "O", "O", "O", "O", "O", "O", "O", "O", "O", "O", "O", "Hf", "Hf", "O", "O", "Hf", "Hf", "Hf", "Hf", "O", "O", "Hf", "Hf", "O", "O", "O", "O", "O", "O", "O", "O", "O", "O", "O", "O", "Hf", "Hf", "O", "O", "Hf", "Hf", "Hf", "Hf", "O", "O", "Hf", "Hf", "O", "O", "O", "O", "O", "O", "Rh", "Rh", "Rh", "Rh", "Rh", "Rh", "Rh", "Rh", "Rh", "Rh", "Rh", "Rh", "Rh", "Rh", "Rh", "Rh", "Rh", "Rh", "Rh", "Rh", "Rh", "Rh", "Rh", "Rh", "Rh", "Rh", "Rh", "Rh", "Rh", "Rh", "Rh", "Rh", "Rh", "Rh", "Rh", "Rh", "Rh", "Rh", "Rh", "Rh", "Rh", "Rh", "Rh", "Rh", "Rh", "Rh", "Rh", "Rh"], "positions_angstrom": [[-4.999, 1.59, 5.5], [-8.221, -4.924, 5.5], [-2.051, 2.442, 5.941], [-8.753, 2.442, 5.941], [-3.516, 5.781, 6.031], [-6.738, -0.733, 6.031], [-9.978, -5.011, 6.378], [-6.756, 1.502, 6.378], [-9.831, -2.896, 6.38], [-6.609, 3.618, 6.38], [-11.821, -2.125, 6.647], [-5.119, -2.125, 6.647], [-8.52, -1.416, 6.925], [-5.298, 5.097, 6.925], [-10.458, -0.54, 6.684], [-3.756, -0.54, 6.684], [-3.646, 1.513, 6.936], [-10.348, 1.513, 6.936], [-3.848, 3.661, 7.434], [-7.07, -2.853, 7.434], [-1.65, 0.548, 7.64], [-8.352, 0.548, 7.64], [-5.585, 1.445, 7.983], [-8.807, -5.068, 7.983], [-11.586, -2.422, 8.615], [-4.884, -2.422, 8.615], [-8.805, -1.725, 8.985], [-5.583, 4.788, 8.985], [-3.37, 1.727, 9.221], [-10.072, 1.727, 9.221], [-3.614, 3.913, 9.527], [-6.836, -2.6, 9.527], [-3.41, 5.942, 9.63], [-6.632, -0.571, 9.63], [-1.874, 0.314, 9.787], [-8.576, 0.314, 9.787], [-5.344, 0.984, 9.957], [-8.566, -5.53, 9.957], [-10.501, -4.635, 10.103], [-7.304, 1.87, 10.113], [-10.313, -2.623, 10.239], [-7.09, 3.887, 10.229], [-10.546, -0.435, 10.533], [-3.839, -0.441, 10.504], [-5.118, 3.003, 10.75], [-8.333, -3.494, 10.804], [-2.308, 3.752, 11.115], [-5.555, -2.731, 11.122], [-8.355, -0.226, 11.781], [-1.673, -0.091, 11.768], [-5.554, 0.73, 12.095], [-8.808, -5.791, 12.123], [-10.071, -2.395, 12.371], [-6.816, 4.149, 12.322], [-10.304, -0.192, 12.666], [-3.631, -0.2, 12.641], [-3.451, 1.83, 12.914], [-10.144, 1.827, 12.826], [-5.403, 2.708, 12.925], [-8.62, -3.814, 12.943], [-2.132, 3.388, 13.119], [-5.282, -3.158, 13.1], [-4.086, 4.258, 13.15], [-7.315, -2.334, 13.533], [-7.047, -0.196, 13.37], [-0.4, -0.221, 13.32], [-10.526, -4.577, 13.614], [-7.337, 1.913, 13.402], [-11.86, -1.116, 13.746], [-5.151, -1.151, 13.643], [-9.021, -0.33, 14.289], [-2.343, -0.329, 14.262], [-14.528, -0.643, 15.914], [-16.297, 2.698, 15.898], [-17.093, -0.032, 15.878], [-17.847, -2.819, 15.89], [-18.816, 3.116, 15.867], [-19.575, 0.49, 15.907], [-20.412, -2.406, 15.695], [-21.179, -4.967, 15.85], [-22.097, 1.058, 15.838], [-22.912, -1.768, 15.823], [-13.741, 2.159, 15.691], [-15.494, 5.352, 15.825], [-12.889, 0.48, 17.656], [-14.611, 3.729, 17.662], [-15.403, 1.046, 17.71], [-16.213, -1.733, 17.721], [-17.145, 4.297, 17.711], [-17.919, 1.564, 17.739], [-18.72, -1.172, 17.668], [-19.53, -3.87, 17.681], [-20.486, 2.071, 17.693], [-21.246, -0.656, 17.671], [-22.032, -3.342, 17.686], [-23.764, -0.082, 17.697], [-14.542, -0.62, 19.575], [-16.282, 2.636, 19.575], [-17.066, -0.078, 19.575], [-17.85, -2.791, 19.575], [-18.806, 3.179, 19.575], [-19.59, 0.465, 19.575], [-20.374, -2.249, 19.575], [-21.158, -4.962, 19.575], [-22.114, 1.008, 19.575], [-22.898, -1.706, 19.575], [-13.758, 2.094, 19.575], [-15.498, 5.35, 19.575], [-12.888, 0.465, 21.469], [-14.628, 3.722, 21.469], [-15.412, 1.008, 21.469], [-16.196, -1.706, 21.469], [-17.152, 4.265, 21.469], [-17.936, 1.551, 21.469], [-18.72, -1.163, 21.469], [-19.504, -3.877, 21.469], [-20.46, 2.094, 21.469], [-21.244, -0.62, 21.469], [-22.028, -3.334, 21.469], [-23.768, -0.078, 21.469]]}, "run_times": ["search of a film's placings with PET-MAD (120 atoms): 110 s on 16 vCPUs (AMD EPYC).", "r²SCAN+rVV10 relaxation of a slab, 5 runs (48 to 120 atoms): 21 to 496 s each on 16 vCPUs (AMD EPYC, Intel Xeon).", "r²SCAN+rVV10 levels of a slab (120 atoms): 314 s on 16 vCPUs (Intel Xeon)."]}